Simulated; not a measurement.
{"formula": "NbSb3(PO4)6", "space_group": "R3", "property": "elastic stiffness", "method": {"name": "r²SCAN, from the stresses under strains of about 1% with the atoms relaxed, at 0 K", "program": "dft", "known_error": "In our tests of r²SCAN on semiconductors and insulators without moments, the bulk modulus was typically 6% from the measured one (167 crystals), and the shear modulus 4%, mostly too high (57)."}, "notes": ["The constants are the independent ones, in Voigt's notation, with x along a and y in the plane of a and b.", "The first three moduli are a polycrystal's, as Hill's means of Reuss's and Voigt's bounds, and they give the sound speeds and the Debye temperature. The hydrostatic bulk modulus is a single crystal's, in the limit of zero pressure. The minimum conductivity is Cahill's estimate of what vibrations alone would carry in the same solid fully disordered, at high temperature, and isn't the crystal's.", "An elastically stable crystal can still have unstable vibrations.", "The values leave out spin–orbit coupling.", "The remaining notes are on the crystal's structure and ground state.", "The gap in r²SCAN is typically 20 to 30% too narrow, by our tests."], "caution": "The crystal's structure or ground state is in some doubt; see the notes after the results.", "structure": {"cell": {"a": 8.567, "c": 22.251}, "sites": [["Nb", "3a", 0, 0, -0.0034], ["Sb", "3a", 0, 0, 0.2117], ["Sb", "3a", 0, 0, 0.4958], ["Sb", "3a", 0, 0, 0.7151], ["P", "9b", -0.0296, 0.2532, 0.1082], ["P", "9b", 0.0528, 0.6769, 0.2747], ["O", "9b", -0.0568, 0.145, 0.0501], ["O", "9b", 0.0824, 0.8686, 0.2633], ["O", "9b", 0.0029, 0.1783, 0.7707], ["O", "9b", 0.0657, 0.8452, 0.5583], ["O", "9b", 0.2131, 0.4462, 0.8292], ["O", "9b", 0.1583, 0.7006, 0.3339], ["O", "9b", 0.1204, 0.6361, 0.6188], ["O", "9b", 0.1628, 0.3944, 0.1154]], "relaxed_in": "r²SCAN", "starting_structure": "a calculated one from the Materials Project"}, "values": {"bulk_modulus_GPa": 62.5, "shear_modulus_GPa": 30.4, "young_modulus_GPa": 78.5, "poisson_ratio": 0.29, "elastically_stable": true, "elastic_constants_GPa": {"C11": 99.8, "C12": 41.2, "C13": 48.1, "C33": 87.8, "C44": 45.4, "C14": -14.3, "C15": -6.6}, "density_g_per_cm3": 3.62, "hydrostatic_bulk_modulus_GPa": 62.5, "bulk_modulus_bounds_GPa": [62.5, 62.5], "shear_modulus_bounds_GPa": [26.8, 34.0], "universal_anisotropy_index": 1.4, "bulk_over_shear_modulus": 2.05, "young_moduli_along_x_y_z_GPa": [61.9, 61.9, 55.0], "linear_compressibilities_along_x_y_z_per_TPa": [5.12, 5.12, 5.78], "longitudinal_sound_speed_km_per_s": 5.33, "transverse_sound_speed_km_per_s": 2.9, "mean_sound_speed_km_per_s": 3.23, "debye_temperature_K": 401, "minimum_lattice_thermal_conductivity_W_per_m_K": 1.1}, "ground_state": {"method": "r²SCAN", "program": "dft", "energy_above_hull_meV_per_atom": 2, "magnetic_order": "none"}, "notes_on_the_results": {"notes": ["The remaining notes are on the crystal's structure and ground state.", "The crystal's relaxation moved far from the starting structure."]}, "run_times": {"this_property": ["r²SCAN relaxation in a fixed cell for the elastic constants, 5 runs (34 atoms, 50 k-points): from 31 s (5 steps) to 4.5 min (10 steps) on 16 vCPUs (Intel Xeon), summing to 13 min."]}}